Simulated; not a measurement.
{"formula": "RbUWO6", "space_group": "Imma", "property": "magnetic ground state among collinear orders", "method": {"name": "r²SCAN+U (U = 1 eV on uranium and 3 eV on W)", "program": "dft", "known_error": "On oxides and halides of Ce and uranium we have tested it on only two measured magnets, which are too few to give its error."}, "notes": ["The moments are spins alone, and a site's is that within a sphere whose radius is about 0.4 of its atom's shortest bond.", "The values with spin–orbit coupling rest on a further run, with no atom moved and the spins started along c. All the others leave it out. A small change in an actinide's spin doesn't show that the coupling matters little.", "The moments on uranium are the spins alone, without the orbital moment, which opposes the spin and is usually as large or larger. The real moments on uranium, and their order, may be quite different, or they may vanish.", "In our tests on UO₂, CeO₂ and CeF₃, the gap in r²SCAN+U was about 1 to 3 eV too narrow (against the measured gaps in Chen and Kaltsoyannis, J. Phys. Chem. C 126, 11426, 2022; Lukens et al., Chemical Science, 2023; and Itoh et al., Journal of Luminescence, 2009).", "With spin–orbit coupling a gap in r²SCAN+U is usually too narrow, so it needn't be nearer the real one than the gap without."], "caution": "Some of these results are doubtful; see the notes after them.", "structure": {"cell": {"a": 7.42, "b": 7.786, "c": 10.797}, "sites": [["Rb", "4e", 0, 0.25, 0.6196], ["U", "4a", 0, 0, 0], ["W", "4c", 0.25, 0.25, 0.25], ["O", "4e", 0, 0.25, 0.2941], ["O", "4e", 0, 0.25, 0.9217], ["O", "16j", 0.2072, 0.0757, 0.1294]], "relaxed_in": "r²SCAN+U (U = 1 eV on uranium and 3 eV on W)", "starting_structure": "a calculated one from the Alexandria database"}, "values": {"magnetic_order": "antiferromagnetic", "kind_of_order_is_decided_in_this_method": true, "net_moment_μB_per_formula_unit": 0.0, "site_moments_μB": {"U": [0.9, -0.9]}, "with_spin_orbit": {"sizes_of_spin_moments_μB": {"U": 0.83}}, "without_it_on_the_same_k_points": {"sizes_of_spin_moments_μB": {"U": 0.9}}, "list_of_orders": [{"order": "the ground state's order (spins opposed in all of the U–U pairs at 3.89 Å, none at 6.55 Å and none at 7.42 Å)", "energy_meV_per_magnetic_atom": -4.2}, {"order": "spins opposed in all of the U–U pairs at 3.89 Å, half at 6.55 Å and all at 7.42 Å", "energy_meV_per_magnetic_atom": -4.0}, {"order": "spins opposed in all of the U–U pairs at 3.89 Å, all at 6.55 Å and none at 7.42 Å", "energy_meV_per_magnetic_atom": -3.7}, {"order": "spins opposed in half of the U–U pairs at 3.89 Å, half at 6.55 Å and none at 7.42 Å", "energy_meV_per_magnetic_atom": -2.1}, {"order": "parallel spins", "energy_meV_per_magnetic_atom": 0}]}, "ground_state": {"method": "r²SCAN+U", "program": "dft", "energy_above_hull_meV_per_atom": 28}, "notes_on_the_results": {"notes": ["By their coarse meshes of k-points, the list's energies can be several meV off.", "Spins are opposed in all of the U–U pairs at 3.89 Å. The spins form alternating (010) layers, 3.9 Å apart.", "This is the lowest state found from nine collinear starts. The list's distances and energies, per U, are from rougher runs with fewer k-points, on the structure relaxed from parallel spins. With the full k-points, and relaxed only where that promised a gain, this state lies 4.3 meV per U below parallel spins. Relaxing this order promised next to no gain, so its structure is the one to which the parallel start relaxed. The list leaves out further states, from −2.1 up.", "The electrons with a U may settle in several states, and this is the lowest that a search found in this cell.", "The ground state's band edges weren't searched for again with spin–orbit coupling, so its gap with that may be too wide."]}}